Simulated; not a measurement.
{"formula": "HoCoGe", "space_group": "Pnma", "property": "orbital make-up of the electronic states", "method": {"name": "r²SCAN, with Löwdin's projections of the states", "program": "our DFT code", "known_error": "In our tests on 61 crystals, our DFT code and VASP agreed within 0.05 eV on a centre and 1 point on a share nine times in ten, but another choice of orbitals often changes a share by 10 to 60% of itself, and typically moves a centre by 0.1 eV, or by 0.3 for an early metal's d and 0.7 for a metal's p."}, "notes": ["Our DFT code projects the states on free atoms' orbitals, made orthogonal by Löwdin's method, and our own script averages over energy, so counts and shares are approximate.", "A shell's centre is the mean energy of the middle 80% of its filled states, over all its element's atoms, and its marks are the means around their 10% and 90% points. Its count includes its share of the bonds, so a formally empty shell has one too.", "Energies are from the Fermi level, and states are counted down to −12 eV, or −17 for Ho 5d, Ge 4s and Ge 4p. A shell may have gaps between its marks, so its centre is a mean and needn't be a level. Weight in a distant band can pull a mark far out, and the centre too.", "Densities of states are of both spins, and are converged to about 5%, except beside narrow peaks and in dips. Those at the Fermi level are averaged over about 0.1 eV, so beside a steep edge they take in its tail.", "The rest of the states lies in shells that aren't named, such as most elements' outer s, or in no orbital, as between the atoms. Most metals' empty p shells aren't projected on, so their neighbours' counts and shares take in part of that weight.", "The d shell of Ho is wide enough to take in part of the neighbours' states, so its weight in the filled states and at the Fermi level can be too high.", "The remaining notes are on the crystal's structure and ground state.", "A real form can lie above another if it is made at high pressure or temperature. DFT can also misrank two forms, as r²SCAN puts rutile above anatase, and hcp Co above bcc.", "Ho is calculated as trivalent, with its 4f electrons held in the core, so their moment and levels are left out. Its PAW file is pslibrary's, regenerated with an added f projector that was set by agreement with VASP.", "r²SCAN puts the magnetic metals Cr, Fe and Co too low in energy beside many of their compounds, so one that has been made can seem unstable, most of all where that element is among its competing phases.", "A non-collinear magnetic order, of which none was calculated, may be lower.", "r²SCAN can give a metal moments that are too large, or that the real one lacks, and can choose the wrong order."], "caution": "The crystal's structure or ground state is in some doubt; see the notes after the results.", "structure": {"cell": {"a": 6.918, "b": 4.258, "c": 7.064}, "sites": [["Ho", "4c", 0.0178, 0.25, 0.2016], ["Co", "4c", 0.3416, 0.25, 0.9315], ["Ge", "4c", 0.2028, 0.25, 0.6021]], "relaxed_in": "r²SCAN", "starting_structure": "a calculated one from the Materials Project"}, "values": {"filled_shells": {"Ho 5d": {"electrons_per_atom": 2.3, "centre_eV": -2.49, "lower_mark_eV": -7.4, "upper_mark_eV": -0.4}, "Co 3d": {"electrons_per_atom": 7.8, "centre_eV": -1.87, "lower_mark_eV": -3.4, "upper_mark_eV": -0.6}, "Ge 4s": {"electrons_per_atom": 1.3, "centre_eV": -9.05, "lower_mark_eV": -9.9, "upper_mark_eV": -6.2}, "Ge 4p": {"electrons_per_atom": 3.2, "centre_eV": -2.94, "lower_mark_eV": -4.8, "upper_mark_eV": -0.8}}, "states_at_the_fermi_level_per_eV_per_atom": 0.84, "mean_states_per_eV_per_atom_in_ranges_from_the_fermi_level": {"−1.5 to 0 eV": 1.06, "−0.3 to 0 eV": 0.69, "0 to 0.3 eV": 0.51, "0 to 1.5 eV": 0.48}, "shares_at_the_fermi_level_percent": {"Co 3d": 47, "Ho 5d": 28, "Ge 4p": 17, "Ge 4s": 1, "the rest": 6}, "states_at_the_fermi_level_per_eV_per_atom_of_its_element": {"Ho 5d": 0.7, "Co 3d": 1.19, "Ge 4s": 0.027, "Ge 4p": 0.43}}, "ground_state": {"method": "r²SCAN", "program": "our DFT code", "energy_above_hull_meV_per_atom": 10, "magnetic_order_without_4f_moments": "antiferromagnetic"}, "notes_on_the_results": {"notes": ["Within 1.5 eV of the Fermi level the density of states, per eV and atom and averaged over about 0.1 eV, is highest (1.92) at −0.95 eV. It stays above half of that from −1.23 to −0.58 eV. Within 1.5 eV of the Fermi level it is lowest (0.25) at +0.40 eV.", "The remaining notes are on the crystal's structure and ground state.", "The crystal lies 10 meV per atom above another structure of this formula, one built by analogy with a form of CeCoGe, in space group P4/nmm."]}, "run_times": {"this_property": ["Our DFT code, r²SCAN single point with density of states (12 atoms, 200 k-points, 1,600-point k-mesh for the density of states, spin-polarised): 2.4 min on 16 vCPUs (AMD EPYC)."]}}